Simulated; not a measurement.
{"film": "amorphous In–Ga–Zn oxide (In:Ga:Zn = 1:2:1)", "defect": "an oxygen vacancy", "method": "Plane-wave PAW DFT in VASP 6.6.1, with the potentials In_d, Ga_d_GW, Zn, O and H, at 450 eV, in a periodic amorphous cell of about 72 metal atoms, made self-consistent at the one k-point (¼, ¼, ¼). Each run begins with a rough one in PBEsol, which in a charged cell gives a BRMIX warning, as it starts from neutral atoms. Every run is a single point at a structure that r²SCAN relaxed in our DFT code, in a cell that a learned potential had quenched. A defect's structure is a minimum from a search about one site. It needn't be the lowest there, nor its charge the stable one. The cell has one defect for about 100 O, and a uniform background cancels any charge. Its O are matched to the perfect film's by the least movement, which also names any vacant site, and a distance from the defect is from the nearest of that site and its H. r²SCAN and LAK are meta-GGAs, and HSE06 is a screened hybrid. A quadrupole coupling, as NMR sees it, is C_Q = eQV_zz/h, where V_zz is the largest principal value in size of the electric field gradient at the nucleus, with the atoms at rest and no spin. η is that tensor's asymmetry, from 0 to 1, and near 1 the sign of C_Q means little. Q is 2.85783 for ²H, −25.58 for ¹⁷O, 772 for ¹¹⁵In, 107 for ⁷¹Ga and 122 for ⁶⁷Zn, in mb (Pyykkö, Mol. Phys. 116, 1328, 2018), the last good to 8%. The cores are frozen, so their polarisation is left out. The atoms described are any H, any hydroxyl's O, the nearest metal to any H on metal and, where electrons are trapped, the nearby metal or pair of metals whose spheres gain most s electrons in r²SCAN. Beside an H, those must also match the metals that hold the electrons in our DFT code. If that leaves no O or no metal, the most changed one is added, which is that within 4 Å whose 1s level the defect moves most, up or down. In, Ga and Zn count as bonded to O within 2.65, 2.35 and 2.5 Å, and to H within 2.45, 2.2 and 2.25, and H to O within 1.3.", "film's_making": "The film is modelled by 8 cubic, periodic and stoichiometric cells of 171 atoms, with no surface and no hydrogen of their own. A learned potential cooled each from a melt, at 10 K/ps from 1,900 to 700 K, at no pressure. r²SCAN relaxed the cells to zero pressure, though a cube keeps a shear stress of about 1 GPa, and aged them: it put a vacancy (neutral, and +2) or a proton at each O, or a hydride beside each metal atom, relaxed, undid that and relaxed again, and kept any form that was over 0.04 eV lower with no O–O or metal–metal bond. A wider search can still find lower ones. A sputtered or ALD film isn't made so, and its structure may differ.", "known_errors": "Against PySCF's r²SCAN with all electrons in 11 small molecules, the gradients at In, Ga and Zn were on average 10 to 12% too small with the usual potentials, and 2 to 4% with semicore ones, which free the next s and p shells. With either they were about 4% too small at O, and 3% too large at H. In four cells of amorphous InGaZnO₄, semicore potentials raised In's by 10%, Ga's by 9% and Zn's by 4%. No value here is corrected for that. In five defects' cells with the usual potentials, a cutoff of 600 eV or four k-points moved an element's in r²SCAN by under 1% on average. No larger cell was tried, and no second code has repeated a film.", "lab_check": "Against seven measured couplings of Zn, Ga and O in crystalline oxides and hydroxides, r²SCAN's median miss was 20%, which misses our bar of 15%, LAK's 20% and HSE06's 18%. r²SCAN's were 20 to 26% too small at three Ga, 43% at the one Zn, and up to 17% too large at three O. With semicore potentials, which we tried afterwards, its median miss was 18%. We found none at In or H, or in a film.", "series": "Quadrupole couplings: oxygen vacancies in amorphous In–Ga–Zn oxide (In:Ga:Zn = 1:2:1)", "cell": {"name": "cell 3, site 118", "atoms_with_no_defect": "In18 Ga36 Zn18 O99", "side_Å": 12.83, "film's_density_g/cm³": 5.66}, "charge": "+2", "metals_about_the_vacant_site_in_the_perfect_film": "InGaZn", "atoms_within_4_Å_of_the_defect_or_described_below,_by_their_numbers_in_this_cell,_xyz_in_Å": "the vacant site: 0.00 0.00 0.00; Zn 62: -1.74 -0.42 1.18; O 87: -2.39 1.10 -0.54; Ga 49: 1.51 0.04 -2.29; O 96: 0.19 0.92 2.62; O 105: -0.58 -1.77 2.16; O 110: 1.86 -1.55 -1.53; In 13: 1.16 2.62 -0.07; O 97: 2.28 1.26 -1.21; O 160: -0.12 0.54 -2.95; O 164: -2.97 -1.55 0.23; Zn 69: 0.64 -3.08 1.38; O 86: -0.25 3.07 -1.60; Ga 32: 0.40 -0.72 3.39; Ga 52: -1.97 2.46 -1.74; O 127: 3.48 -0.34 0.97; Zn 54: -3.38 -0.40 -1.30; O 159: -2.75 0.79 2.27; O 165: -0.13 3.54 1.20; O 140: -0.34 -3.77 -0.28; O 84: 2.49 -2.86 0.79; O 130: 2.58 2.48 1.51; Ga 44: -1.09 -0.79 -3.68", "about_this_form": ["The film doesn't go back once this defect is undone, so its changes include a lasting rearrangement."], "nuclei": [{"nucleus": "¹⁷O of atom 97", "is": "the most changed O within 4 Å", "neighbours_(and_how_many_O_each_metal_has)": "Ga at 1.81 Å (4 O), In at 2.10 Å (5 O), In at 2.19 Å (6 O)", "from_the_defect_Å": 2.87, "in_the_perfect_film": "Ga at 1.86 Å (4 O), In at 2.16 Å (6 O), In at 2.17 Å (6 O)", "moved_from_there_Å": 0.13, "in_the_perfect_film_in_r²SCAN": {"C_Q_MHz": 3.75, "η": 0.47}, "C_Q_MHz": {"r²SCAN": 4.31, "LAK": 4.11, "HSE06": 4.43}, "η": {"r²SCAN": 0.7, "LAK": 0.67, "HSE06": 0.72}}, {"nucleus": "⁶⁷Zn of atom 62", "is": "the most changed metal within 4 Å", "neighbours": "O at 1.91, 1.92, 2.04 and 2.39 Å; nearest metal Zn at 2.97 Å", "from_the_defect_Å": 2.15, "in_the_perfect_film": "O at 1.92, 1.96, 2.00, 2.17 and 2.37 Å; nearest metal Zn at 2.90 Å", "moved_from_there_Å": 0.3, "in_the_perfect_film_in_r²SCAN": {"C_Q_MHz": -18.4, "η": 0.76}, "C_Q_MHz": {"r²SCAN": 31.7, "LAK": 32.4, "HSE06": 32.1}, "η": {"r²SCAN": 0.55, "LAK": 0.55, "HSE06": 0.56}}], "other_atoms_within_4_Å": {"columns": "the atom (and its neighbours), its distance from the defect in Å, C_Q in MHz in the perfect film in r²SCAN, the same here in r²SCAN, LAK and HSE06, and η here in r²SCAN", "rows": ["O 87 (InGaZn2) 2.68 3.61 -2.40 -2.16 -2.55 0.90", "Ga 49 (4 O) 2.74 9.8 26.8 26.8 27.7 0.28", "O 96 (InGaZn, was In2GaZn) 2.78 -2.87 -2.80 -2.61 -3.01 0.66", "O 105 (GaZn3) 2.86 1.75 -0.87 -0.82 0.97 1.00", "O 110 (In2Ga) 2.86 4.92 5.31 4.92 5.55 0.39", "In 13 (5 O, was 6 O) 2.87 268 363 357 381 0.40", "O 160 (Ga2Zn) 3.00 4.96 -3.83 -3.62 -3.97 0.63", "O 164 (InZn3) 3.36 -1.59 -1.56 -1.48 -1.65 0.63", "Zn 69 (4 O) 3.44 14.9 17.4 17.6 17.8 0.49", "O 86 (InGa2) 3.47 5.03 6.13 5.82 6.30 0.54", "Ga 32 (4 O) 3.49 7.0 9.8 9.8 10.2 0.65", "Ga 52 (4 O) 3.60 20.1 22.7 22.8 23.6 0.20", "O 127 (InGa2) 3.63 5.49 5.72 5.30 5.95 0.61", "Zn 54 (4 O) 3.64 21.1 19.6 20.0 20.1 0.70", "O 159 (In2Zn2) 3.65 1.44 1.38 1.36 1.37 0.70", "O 165 (In2Ga2) 3.75 3.27 3.45 3.26 3.59 0.39", "O 140 (In3Zn) 3.80 -2.71 -2.88 -2.63 -3.07 0.13", "O 84 (InGa2Zn) 3.87 4.24 4.71 4.51 4.78 0.39", "O 130 (InGaZn2) 3.89 1.60 3.04 2.85 3.18 0.15", "Ga 44 (4 O) 3.91 -11.8 -17.3 -17.1 -17.9 0.83"]}, "run_times": ["r²SCAN ground state, with core levels and field gradients, in VASP, 2 runs (170 to 171 atoms): 737 to 829 s each on 16 vCPUs (AMD EPYC, Intel Xeon).", "LAK ground state, with core levels and field gradients, in VASP (170 atoms): 517 s on 16 vCPUs (Intel Xeon).", "HSE06 ground state, with core levels and field gradients, in VASP (170 atoms): 2,955 s on 16 vCPUs (Intel Xeon)."]}